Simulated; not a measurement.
{"formula": "Mg4IrAg", "space_group": "C2/m", "property": "plasma frequency and Fermi velocity", "method": {"name": "r²SCAN", "program": "The DFT code and BoltzTraP2 26.3.1", "known_error": "In our tests on 28 metals, its plasma frequencies missed the measured ones by 13% in the median and were mostly too high, most of all in the magnets Fe and FeSn, at 1.7 and 2.6 times the measured."}, "notes": ["BoltzTraP2 interpolated the bands from 557 irreducible k-points. The sums over the Fermi surface are at 300 K, without spin–orbit coupling. The plasma frequency is Drude's, unscreened. All electrons are taken to have one mean free path λ, which isn't calculated. Correlations that make electrons heavier are left out."], "structure": {"cell": {"a": 10.549, "b": 3.195, "c": 6.767, "beta": 108.84}, "sites": [["Mg", "4i", 0.3493, 0, 0.6927], ["Mg", "4i", 0.3537, 0, 0.1594], ["Ir", "2a", 0, 0, 0], ["Ag", "2c", 0, 0, 0.5]], "relaxed_in": "r²SCAN", "starting_structure": "a calculated one from the Alexandria database"}, "values": {"plasma_frequency_eV": 5.56, "rms_fermi_velocity_1e5_m_per_s": 8.57, "resistivity_times_mean_free_path_1e-16_ohm_m2": 14.1, "lowest_plasma_frequency_eV": 4.86, "highest_plasma_frequency_eV": 6.24, "resistivity_times_mean_free_path_along_best_axis_1e-16_ohm_m2": 11.7, "resistivity_times_mean_free_path_along_worst_axis_1e-16_ohm_m2": 17.3}, "ground_state": {"method": "r²SCAN", "program": "dft", "energy_above_hull_meV_per_atom": 52, "magnetic_order": "none"}, "notes_on_the_results": {"notes": ["The plasma frequency is 6.24 eV at 6° from the normal to the ab plane, 5.50 at 6° from a and 4.86 along b, with a root mean square of 5.56. On their own k-mesh, these sums have 0.29 states per eV and atom at the Fermi level.", "The resistivity times λ is 11.7 × 10⁻¹⁶ Ω m² at 9° from the normal to the ab plane, 14.6 at 9° from a and 17.3 along b, with a harmonic mean of 14.1."]}, "run_times": {"this_property": ["r²SCAN single point with band energies, 3 runs (6 atoms, 432 k-points): from 6 s (bands at 221 k-points) to 10 s (bands at 557 k-points) on 16 vCPUs (AMD EPYC), summing to 25 s.", "BoltzTraP2, band interpolation and Boltzmann transport, 2 runs (6 atoms, 3 bands): 8 s (221 irreducible k-points) and 8 s (557 irreducible k-points) on 4 vCPUs (AMD EPYC).", "Together these used 7.7 vCPU-minutes."]}}